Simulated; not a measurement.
{"formula": "Sc4O4S3", "space_group": "Amm2", "property": "electronic permittivity and Born charges", "method": {"name": "HSE06 perturbation theory, with the ions held, on the structure from r²SCAN", "program": "dft", "known_error": "In our tests of HSE06 on 19 crystals without moments, the electronic permittivity was typically 2% from the measured one, and at worst 35% too low."}, "notes": ["The indices and the reflectance, at normal incidence, hold well below the gap and above the vibrations, and the polarisability is by Clausius and Mossotti's relation. A single permittivity is a mean over directions, and the single index and the reflectance follow from the mean electronic permittivity. The principal indices are listed lowest first, and the birefringence is their spread.", "Tensors have x along a and y in the plane of a and b, and a Born tensor is that of the atom at its site's listed position, with a row for each direction of the field. An element's sites are numbered in the structure's order.", "The structure's stability wasn't tested in HSE06.", "The remaining notes are on the crystal's structure and ground state.", "The gap in r²SCAN is typically 20 to 30% too narrow, by our tests."], "caution": "Some of these results are doubtful; see the notes after them.", "values": {"electronic_permittivity": 6.3, "refractive_index": 2.51, "principal_refractive_indices": [2.226, 2.391, 2.866], "birefringence": 0.64, "reflectance_below_the_gap": 0.185, "electronic_polarisability_Å3_per_formula_unit": 23.7, "electronic_permittivity_tensor": [[8.22, 0, 0], [0, 5.72, 0], [0, 0, 4.95]], "born_charges_e": [{"site": "Sc1", "mean": 3.97, "tensor": [[3.66, 0, 0], [0, 4.44, 0], [0, 0, 3.8]]}, {"site": "Sc2", "mean": 3.94, "tensor": [[3.33, 0, 0], [0, 4.54, 0], [0, 0, 3.93]]}, {"site": "Sc3", "mean": 4.02, "tensor": [[4.08, 0, 0.08], [0, 4.41, 0], [-0.16, 0, 3.56]]}, {"site": "O1", "mean": -2.78, "tensor": [[-2.74, 0, 0], [0, -3.02, 0], [0, 0, -2.59]]}, {"site": "O2", "mean": -2.63, "tensor": [[-2.64, 0, 0], [0, -2.85, 0], [0, 0, -2.39]]}, {"site": "O3", "mean": -2.71, "tensor": [[-2.91, 0, 0.13], [0, -2.81, 0], [0.22, 0, -2.42]]}, {"site": "S1", "mean": -2.96, "tensor": [[-4.04, 0, 0], [0, -2.74, 0], [0, 0, -2.09]]}, {"site": "S2", "mean": -1.08, "tensor": [[0.04, 0, -0.3], [0, -1.79, 0], [-0.44, 0, -1.47]]}]}, "structure": {"cell": {"a": 7.825, "b": 3.513, "c": 11.323}, "sites": [["Sc", "2a", 0, 0, 0], ["Sc", "2b", 0.5, 0, 0.0134], ["Sc", "4c", 0.2381, 0, 0.677], ["O", "2a", 0, 0, 0.5928], ["O", "2b", 0.5, 0, 0.6139], ["O", "4c", 0.2459, 0, 0.0767], ["S", "2a", 0, 0, 0.3191], ["S", "4c", 0.3642, 0, 0.3436]], "relaxed_in": "r²SCAN", "starting_structure": "a calculated one from the Alexandria database"}, "ground_state": {"method": "r²SCAN", "program": "dft", "energy_above_hull_meV_per_atom": 52, "magnetic_order": "none"}, "notes_on_the_results": {"notes": ["Those differ slightly, which adds to the error of any difference between the runs, and can by itself fail a check.", "The field's k-mesh was a little too coarse. So HSE06's response is corrected by two thirds of the change that r²SCAN shows from that mesh to a converged one, since HSE06's electronic permittivity changed by about that share in our tests. Uncorrected, the mean electronic permittivity is 6.20."]}, "run_times": {"this_property": ["HSE06 single point (11 atoms, 45 k-points): 9 s on 16 vCPUs (Intel Xeon).", "HSE06 DFPT permittivity and Born charges with their ground state (11 atoms, 45 k-points): 9.3 min on 16 vCPUs (Intel Xeon).", "r²SCAN DFPT permittivity and Born charges with their ground state (11 atoms, 45 k-points): 2.6 min on 4 vCPUs (Intel Xeon).", "r²SCAN DFPT permittivity and Born charges with their ground state (11 atoms, 96 k-points, 324-point k-mesh for the density and further k-points of its own for the field's response): 63 s on 16 vCPUs (Intel Xeon).", "Together these used 3.0 vCPU-hours."]}}